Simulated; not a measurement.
{"material": "amorphous P₀.₆Ti₀.₄O₂.₃ on 4H-SiC", "family": "amorphous insulators on GaN and silicon carbide", "design": {"channel": "4H-SiC", "host": "P", "guest": "Ti", "share": 0.4, "nitrogen": 0}, "what": "one cell of amorphous P₀.₆Ti₀.₄O₂.₃", "formula": "Ti13O76P20", "method": "Quenched from the melt with the learned potential PET-MAD, which also gave the vibrations, and relaxed with its cell in r²SCAN (our DFT code). The gap with vibrations is from one snapshot, so its difference from the gap at rest is noisy. A gap is at Γ. It passes over one filled level for every 20 anions, and up to as many empty ones that are spread over fewer than ten atoms. The optical permittivity is from r²SCAN in VASP.", "check_against_measurements": {"summary": "Barriers for holes were compared with 18 photoemission values from three groups, mostly of simple oxides on GaN. A change of insulator within one group's values was 0.63 eV off, against 1.03 eV for predicting no change, but among the metal oxides alone it was hardly better than predicting no change. Barriers for electrons failed the same check (1.6 eV off, no better than no change), and oxynitrides, the interface's own dipole and the other properties are unchecked.", "properties": {"barrier for holes": {"bar": "missed, with an error in a change of 0.63 eV, where 0.5 was allowed and predicting no change gives 1.03", "least_change_taken_as_resolved": "0.65 eV"}}, "failed": {"barrier for electrons": "an error in a change of 1.63 eV, against a bar of 0.50 and 1.60 for predicting no change"}}, "caveats": ["The hybrid's gaps of these glasses can miss those of real films by about 2 eV either way. Silica's is 9.9 eV against a measured 8.9 (Afanas'ev and Stesmans, 2000), and MgO's barriers on GaN are 2.3 eV for holes and 0.1 for electrons, against a measured 1.2 and 2.8 (Supardan and colleagues, 2019)."], "caution": "Some of these results are doubtful; see the notes after them.", "quench_ps": 14.4, "partly_crystallised": false, "density_g_cm3": 2.167, "optical_permittivity_zz": 2.591, "gap_ev": {"r2scan": 2.838, "hse06": 4.078, "dielectric_dependent_pbe0": 6.226, "dielectric_dependent_pbe0_with_vibrations": 6.253}, "cations": {"P": {"anions_around": 4.0, "median_bond_angstrom": 1.547}, "Ti": {"anions_around": 5.308, "median_bond_angstrom": 1.924}}, "largest_force_left_ev_angstrom": 0.04, "structure_from_learned_potential": {"lattice_angstrom": [[12.343, 0.0, 0.0], [0.0, 12.343, 0.0], [0.0, 0.0, 12.343]], "sites_fractional": [["Ti", 0.745, 0.1923, 0.6966], ["P", 0.7123, 0.1928, 0.9066], ["Ti", 0.7936, 0.4478, 0.9811], ["O", 0.118, 0.1499, 0.2474], ["P", 0.9857, 0.5118, 0.2763], ["O", 0.6263, 0.2239, 0.8161], ["P", 0.2354, 0.1521, 0.7997], ["O", 0.1028, 0.7451, 0.2477], ["O", 0.2267, 0.6329, 0.7736], ["O", 0.8594, 0.4642, 0.8307], ["O", 0.1102, 0.5038, 0.3055], ["Ti", 0.2436, 0.5504, 0.613], ["O", 0.3561, 0.1747, 0.499], ["O", 0.2655, 0.0366, 0.3767], ["O", 0.7681, 0.2927, 0.9484], ["O", 0.6824, 0.1108, 0.2598], ["O", 0.087, 0.0779, 0.0466], ["O", 0.2645, 0.5788, 0.0378], ["P", 0.2809, 0.8107, 0.5954], ["Ti", 0.013, 0.0885, 0.1808], ["P", 0.9129, 0.787, 0.4701], ["P", 0.5391, 0.0694, 0.0124], ["O", 0.5119, 0.1015, 0.1302], ["O", 0.9445, 0.3954, 0.2434], ["O", 0.7128, 0.881, 0.6215], ["O", 0.7911, 0.6964, 0.6739], ["O", 0.4983, 0.4852, 0.1038], ["P", 0.2136, 0.0718, 0.0345], ["Ti", 0.2276, 0.2577, 0.2082], ["O", 0.3152, 0.8338, 0.3567], ["O", 0.2581, 0.4301, 0.6959], ["O", 0.0896, 0.5526, 0.6189], ["O", 0.2565, 0.1828, 0.0813], ["O", 0.8748, 0.49, 0.6259], ["O", 0.4029, 0.7342, 0.7952], ["O", 0.2233, 0.0849, 0.7044], ["O", 0.6082, 0.7161, 0.575], ["O", 0.2654, 0.9764, 0.0805], ["Ti", 0.1663, 0.6128, 0.9363], ["O", 0.353, 0.1981, 0.2886], ["P", 0.6054, 0.4921, 0.7963], ["Ti", 0.9806, 0.5389, 0.5335], ["O", 0.8854, 0.0841, 0.2882], ["O", 0.0321, 0.645, 0.9929], ["O", 0.7873, 0.1245, 0.8354], ["O", 0.1897, 0.3235, 0.3527], ["Ti", 0.5376, 0.1673, 0.2636], ["Ti", 0.4805, 0.6871, 0.664], ["O", 0.151, 0.2458, 0.8221], ["O", 0.6633, 0.497, 0.9041], ["O", 0.2305, 0.7622, 0.9144], ["O", 0.239, 0.0819, 0.9071], ["P", 0.5763, 0.3863, 0.1025], ["O", 0.3504, 0.383, 0.9336], ["O", 0.7079, 0.3915, 0.4773], ["O", 0.6612, 0.1281, 0.0004], ["O", 0.9294, 0.8916, 0.5371], ["O", 0.4678, 0.1432, 0.9383], ["O", 0.2431, 0.8323, 0.7179], ["O", 0.3409, 0.2314, 0.7987], ["O", 0.7809, 0.2138, 0.407], ["O", 0.2382, 0.9119, 0.5333], ["P", 0.6771, 0.2784, 0.4628], ["O", 0.5817, 0.2467, 0.3923], ["O", 0.5171, 0.4066, 0.7904], ["P", 0.9349, 0.6533, 0.0728], ["Ti", 0.3526, 0.4639, 0.0627], ["P", 0.8193, 0.4346, 0.7201], ["O", 0.9816, 0.5783, 0.1726], ["O", 0.5485, 0.3262, 0.9959], ["O", 0.9793, 0.6964, 0.5146], ["O", 0.7527, 0.0147, 0.4226], ["O", 0.8285, 0.0898, 0.6318], ["O", 0.1169, 0.9056, 0.379], ["P", 0.3629, 0.1238, 0.3932], ["Ti", 0.4673, 0.2804, 0.8764], ["P", 0.0511, 0.8444, 0.2829], ["O", 0.8418, 0.5837, 0.0258], ["O", 0.3045, 0.3822, 0.1654], ["O", 0.396, 0.588, 0.6156], ["O", 0.4037, 0.8076, 0.5951], ["O", 0.6945, 0.4575, 0.7076], ["O", 0.8309, 0.3112, 0.7002], ["O", 0.9339, 0.2201, 0.1386], ["O", 0.2355, 0.4876, 0.4692], ["O", 0.5552, 0.3106, 0.1962], ["O", 0.1477, 0.4727, 0.8893], ["P", 0.9814, 0.3325, 0.131], ["P", 0.7227, 0.7553, 0.5975], ["P", 0.2435, 0.9148, 0.4012], ["Ti", 0.2322, 0.3728, 0.8268], ["O", 0.2275, 0.7073, 0.5596], ["O", 0.5454, 0.9561, 0.9825], ["O", 0.9034, 0.7601, 0.11], ["O", 0.9293, 0.3964, 0.0402], ["O", 0.0471, 0.411, 0.4717], ["O", 0.7866, 0.7623, 0.4764], ["P", 0.2805, 0.7431, 0.8045], ["P", 0.1511, 0.4247, 0.4047], ["O", 0.5669, 0.6024, 0.7617], ["O", 0.9245, 0.5526, 0.372], ["P", 0.7777, 0.106, 0.3379], ["O", 0.0186, 0.9353, 0.2083], ["Ti", 0.8048, 0.9748, 0.554], ["O", 0.103, 0.3378, 0.1312], ["O", 0.9369, 0.8161, 0.3506], ["O", 0.6622, 0.217, 0.5752], ["O", 0.4707, 0.0666, 0.3587], ["O", 0.6942, 0.4256, 0.1004]]}, "structure_after_r2scan": {"lattice_angstrom": [[12.023, -0.007, 0.1], [-0.007, 12.832, 0.12], [0.1, 0.12, 12.211]], "sites_fractional": [["Ti", 0.7465, 0.17, 0.7076], ["P", 0.7109, 0.1917, 0.9177], ["Ti", 0.7977, 0.4401, 0.9798], ["O", 0.116, 0.1598, 0.2662], ["P", 0.9728, 0.5226, 0.2797], ["O", 0.6274, 0.2194, 0.8223], ["P", 0.2161, 0.18, 0.8095], ["O", 0.1162, 0.7688, 0.1898], ["O", 0.2326, 0.6394, 0.7683], ["O", 0.8681, 0.4319, 0.8339], ["O", 0.1013, 0.5147, 0.3049], ["Ti", 0.2342, 0.5595, 0.6129], ["O", 0.327, 0.1498, 0.5104], ["O", 0.2708, 0.0265, 0.3593], ["O", 0.7669, 0.2863, 0.96], ["O", 0.6769, 0.1126, 0.2695], ["O", 0.0744, 0.1129, 0.0577], ["O", 0.2683, 0.5891, 0.0481], ["P", 0.3005, 0.8027, 0.58], ["Ti", 0.0081, 0.1035, 0.1982], ["P", 0.9274, 0.7916, 0.4375], ["P", 0.5245, 0.0811, 0.0253], ["O", 0.4974, 0.1155, 0.1431], ["O", 0.9294, 0.4099, 0.2544], ["O", 0.7384, 0.8251, 0.6189], ["O", 0.8215, 0.641, 0.5998], ["O", 0.4974, 0.4845, 0.1081], ["P", 0.2038, 0.1001, 0.0448], ["Ti", 0.2233, 0.2693, 0.2245], ["O", 0.3453, 0.8377, 0.3343], ["O", 0.2455, 0.4428, 0.6995], ["O", 0.0779, 0.574, 0.6199], ["O", 0.2532, 0.2033, 0.0915], ["O", 0.8945, 0.4554, 0.632], ["O", 0.4232, 0.7209, 0.7795], ["O", 0.1904, 0.1206, 0.7137], ["O", 0.6242, 0.6849, 0.54], ["O", 0.2519, 0.0047, 0.0899], ["Ti", 0.1739, 0.6278, 0.9438], ["O", 0.3492, 0.2022, 0.3041], ["P", 0.6136, 0.4758, 0.7881], ["Ti", 0.9604, 0.5585, 0.541], ["O", 0.8797, 0.0684, 0.3023], ["O", 0.0334, 0.6585, 0.9935], ["O", 0.7894, 0.1205, 0.8531], ["O", 0.1813, 0.3409, 0.3636], ["Ti", 0.5327, 0.1771, 0.2753], ["Ti", 0.4955, 0.668, 0.6456], ["O", 0.1356, 0.2729, 0.8404], ["O", 0.6664, 0.4868, 0.8986], ["O", 0.2541, 0.764, 0.9064], ["O", 0.226, 0.1088, 0.9154], ["P", 0.5748, 0.3874, 0.1082], ["O", 0.346, 0.3923, 0.9413], ["O", 0.7244, 0.3741, 0.4868], ["O", 0.6518, 0.1302, 0.0119], ["O", 0.9307, 0.8943, 0.503], ["O", 0.4561, 0.1548, 0.9479], ["O", 0.2675, 0.8284, 0.705], ["O", 0.3292, 0.2484, 0.8033], ["O", 0.7816, 0.1953, 0.4227], ["O", 0.2601, 0.9012, 0.5151], ["P", 0.6821, 0.2684, 0.4762], ["O", 0.5823, 0.2481, 0.4052], ["O", 0.5147, 0.4014, 0.7894], ["P", 0.9253, 0.6527, 0.0658], ["Ti", 0.3485, 0.4701, 0.0709], ["P", 0.8317, 0.4003, 0.7217], ["O", 0.9711, 0.5852, 0.1723], ["O", 0.5448, 0.3293, 0.0026], ["O", 0.9978, 0.709, 0.4873], ["O", 0.7337, 0.005, 0.4339], ["O", 0.8067, 0.0493, 0.6489], ["O", 0.1364, 0.8849, 0.3585], ["P", 0.3539, 0.1172, 0.4003], ["Ti", 0.4589, 0.2872, 0.8841], ["P", 0.0676, 0.8536, 0.2505], ["O", 0.8467, 0.575, 0.0103], ["O", 0.3024, 0.3892, 0.1773], ["O", 0.3983, 0.5814, 0.6081], ["O", 0.4258, 0.7912, 0.5745], ["O", 0.7036, 0.424, 0.709], ["O", 0.8421, 0.2814, 0.7048], ["O", 0.9199, 0.2321, 0.175], ["O", 0.2299, 0.502, 0.4688], ["O", 0.5525, 0.3158, 0.206], ["O", 0.1472, 0.4944, 0.8993], ["P", 0.9711, 0.338, 0.1528], ["P", 0.7421, 0.7199, 0.5548], ["P", 0.2634, 0.9068, 0.381], ["Ti", 0.2236, 0.3919, 0.8359], ["O", 0.2357, 0.708, 0.5498], ["O", 0.5237, 0.9716, 0.9987], ["O", 0.877, 0.7509, 0.0986], ["O", 0.9272, 0.3914, 0.0512], ["O", 0.0348, 0.4339, 0.4776], ["O", 0.7974, 0.7605, 0.4382], ["P", 0.2989, 0.7396, 0.7938], ["P", 0.1409, 0.4413, 0.4092], ["O", 0.587, 0.581, 0.7376], ["O", 0.9082, 0.5647, 0.3741], ["P", 0.769, 0.0952, 0.3513], ["O", 0.0323, 0.9553, 0.1992], ["Ti", 0.7971, 0.9481, 0.5565], ["O", 0.0958, 0.3419, 0.1528], ["O", 0.9525, 0.8153, 0.3161], ["O", 0.6609, 0.2093, 0.5901], ["O", 0.4719, 0.0744, 0.373], ["O", 0.6956, 0.4244, 0.1031]]}, "notes_on_the_results": {"known_limit": "Against 12 measured cases on GaN and SiC, ten of this method's conduction edges were within about 0.8 eV, as often high as low. MgO's was about 3 eV too low, and that of an oxide of Al and Ti 1.5 eV too high. So a change in the barrier for electrons between insulators was no better than predicting none. "}, "run_times": ["r²SCAN and HSE06 on the channel's crystal in our DFT code (8 atoms): 8 s on 16 vCPUs (Intel Xeon).", "melt, quench and vibrations of the glass with PET-MAD, 6 runs (109 atoms): 1,399 to 1,584 s each on 4 vCPUs (AMD EPYC, Intel Xeon).", "r²SCAN relaxation of the glass in our DFT code, 6 runs (109 atoms): 301 to 1,093 s each on 16 vCPUs (AMD EPYC, Intel Xeon).", "levels of the glass in our DFT code, once with HSE06 and twice with dielectric-dependent PBE0, 6 runs (109 atoms): 375 to 1,435 s each on 16 vCPUs (AMD EPYC, Intel Xeon).", "melt and quench of the insulator on the channel with PET-MAD, 10 runs (279 atoms): 791 to 1,833 s each on 16 vCPUs (AMD EPYC, Intel Xeon).", "r²SCAN relaxation of the stack in our DFT code, 10 runs (375 atoms): 263 to 806 s each on 16 vCPUs (AMD EPYC, Intel Xeon)."]}